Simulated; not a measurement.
{"formula": "CuRh2S4", "space_group": "Fd-3m", "property": "relaxed structure and ground state", "method": {"name": "PBEsol", "program": "dft", "in_general": "The crystal is relaxed with density functional theory in a plane-wave PAW code, using PBEsol, a GGA functional, with spin. DFT starts from a learned potential's guess (PET-MAD or PET-OMat) where that lies near the starting structure, and from the starting structure too where the guess goes far. A few collinear magnetic orders are tried wherever a moment survives, and the relaxation keeps the starting symmetry unless such an order lowers it. All this is at 0 K, for perfectly ordered crystals, without zero-point energy, spin–orbit coupling, a Hubbard U or long-range dispersion forces."}, "values": {"volume_Å3_per_atom": 16.39, "density_g_per_cm3": 5.76, "formation_energy_eV_per_atom": -0.522, "band_gap_eV": 0.0, "magnetic_order": "none"}, "structure": {"origin_choice": 2, "cell": {"a": 9.718}, "sites": [["Cu", "8a", 0.125, 0.125, 0.125], ["Rh", "16d", 0.5, 0.5, 0.5], ["S", "32e", 0.2589, 0.2589, 0.2589]], "relaxed_in": "PBEsol", "starting_structure": "a measured one from the Crystallography Open Database", "before_relaxation": {"space_group": "Fd-3m", "origin_choice": 2, "cell": {"a": 9.791}, "sites": [["Cu", "8a", 0.125, 0.125, 0.125], ["Rh", "16d", 0.5, 0.5, 0.5], ["S", "32e", 0.259, 0.259, 0.259]]}}, "measured": ["Measured at an unlisted temperature: a = 9.791 Å (Riedel et al., Journal of Solid State Chemistry, 1981; COD 9012150). The relaxed volume is 2.2% smaller. In the measured cell, the relaxed fractional coordinates put every atom within 0.01 Å of its measured place."], "notes_on_the_results": {"notes": ["Relaxed CuRh₂S₄: space group Fd-3m, 14 atoms in the primitive cell, 16.39 Å³ per atom, 5.76 g/cm³", "Neighbours: Cu has 4 S at 2.25 Å [CuS₄ tetrahedron]. Rh has 6 S at 2.35 Å [RhS₆ octahedron, angles 86 to 94°]. S has 1 Cu at 2.25 Å and 3 Rh at 2.35 Å. The shortest Rh–Rh distance is 3.44 Å.", "Formation energy: −0.522 eV per atom, from fcc Cu (space group Fm-3m), fcc Rh (space group Fm-3m) and orthorhombic S₈ (space group Fddd).", "Magnetism: no moments. No lower state came from starting with parallel spins.", "Band gap (PBEsol): none, so it is a metal. The density of states at the Fermi level, averaged over about 0.1 eV, is 0.71 per eV per atom."]}, "run_times": {"this_calculation": ["PBEsol single point, 5 runs (14 atoms): from 5 s (5×5×5 k-mesh, light settings) to 8 s (7×7×7 k-mesh) on 4 vCPUs (AMD EPYC), summing to 33 s.", "PBEsol relaxation (14 atoms, 6×6×6 k-mesh, 5 steps): 9 s on 4 vCPUs (AMD EPYC).", "PBEsol single point with band energies (14 atoms, 6×6×6 k-mesh, bands at 45 k-points): 12 s on 4 vCPUs (AMD EPYC).", "Together these used 3.6 vCPU-minutes."]}}